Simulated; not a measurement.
{"formula": "Y4Te2SeS4", "space_group": "C2/m", "property": "effective masses", "method": {"name": "r²SCAN+rVV10 without spin–orbit coupling or phonons, as the bare bands' conductivity masses, averaged over each edge's carriers at 300 K", "program": "The DFT code and BoltzTraP2 26.3.1", "known_error": "In our tests against HSE06 with spin–orbit coupling, r²SCAN's mean masses were 8% off for the electrons of 12 semiconductors and 13% off for the holes of nine, which were mostly too light."}, "notes": ["A carrier's mass is the harmonic mean over directions.", "The distance to the next band is the least at one k-point, among the states within 0.1 eV of the edge.", "Spin–orbit coupling on its heavy atoms can change the masses markedly.", "Coordinates of k are in the reciprocal axes of the conventional cell.", "The remaining notes are on the crystal's structure and ground state.", "The gap in r²SCAN+rVV10 is typically 20 to 30% too narrow, by our tests."], "structure": {"cell": {"a": 6.665, "b": 13.548, "c": 6.665, "beta": 104.45}, "sites": [["Y", "8j", 0.2492, 0.3429, 0.7493], ["Te", "4i", 0.3673, 0, 0.6321], ["Se", "2a", 0, 0, 0], ["S", "4g", 0, 0.2868, 0], ["S", "4h", 0, 0.2128, 0.5]], "relaxed_in": "r²SCAN+rVV10", "starting_structure": "a calculated one, made by putting other elements into a structure from the Materials Project or the Crystallography Open Database and relaxing it with the learned potential PET-OMat"}, "values": {"electron_mass_mₑ": 0.58, "electron_masses_by_direction_mₑ": {"along [10−1]": 0.22, "along b": 2.8, "along [101]": 4.2}, "electron_density_of_states_mass_mₑ": 1.3, "effective_density_of_conduction_states_at_300_K_per_cm3": 3.8e+19, "conduction_bottom_at": "zone-boundary point k = (0, 0, 0.5)", "distance_to_the_next_conduction_band_eV": 0.54, "hole_mass_mₑ": 0.84, "hole_masses_by_direction_mₑ": {"along b": 0.48, "at 2° from [101]": 1.2, "at 2° from [10−1]": 1.6}, "hole_density_of_states_mass_mₑ": 1.4, "effective_density_of_valence_states_at_300_K_per_cm3": 4.1e+19, "valence_top_at": "near k = (0.41, 0, −0.43)", "distance_to_the_next_valence_band_eV": 0.23}, "ground_state": {"method": "r²SCAN+rVV10", "program": "dft", "energy_above_hull_meV_per_atom": 11, "magnetic_order": "none"}, "run_times": {"this_property": ["r²SCAN+rVV10 single point with band energies, 6 runs (11 atoms, 36 k-points): from 7 s (bands at 64 k-points) to 20 s (bands at 320 k-points) on 16 vCPUs (AMD EPYC), summing to 78 s.", "r²SCAN+rVV10 single point with band energies (11 atoms, 36 k-points, bands at 1 k-point): 11 s on 4 vCPUs (AMD EPYC).", "BoltzTraP2, band interpolation and Boltzmann transport (11 atoms, 4 bands, 626 irreducible k-points): 40 s on 4 vCPUs (AMD EPYC).", "Together these used 24 vCPU-minutes."]}}